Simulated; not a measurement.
{"series": "Scattering at ScAl(110), with about 8 annealed adsorbed atoms on each nm²", "what_changes": "the element", "about": "These values are gathered from the members' own records, and the series may have further members that aren't given here. A pair of members is compared in the methods that have both. The methods disagree on it if two put it in opposite orders, each by more than any stated margin, and it's otherwise too close to tell if one is within that margin. Signs are counted likewise. A percentage is null where the mean size is within the margin. Agreement between methods doesn't show that they're right.", "quantities": [{"quantity": "drift_lost", "methods_and_checks": ["Plane-wave PAW DFT in the DFT code gave the probabilities with which the face reflects each Bloch state at the Fermi level of a half-infinite crystal into each other one. Boltzmann's equation then gave what that costs a current along the face, with the crystal's own band velocities and one mean free path for all states. Nothing is fitted. Structures were relaxed in r²SCAN (with rVV10 under a sheet), in cells about 1 nm wide, but for steps and ordered layers. A learned potential first relaxed any defects and roughness, and annealed or melted any cover that was laid at random, which may have ordered. All methods share those structures. Faces and their endings were chosen by their geometry, and not by their energies. drift_lost is 0 for a face that keeps every electron's velocity along it, and 1 for a diffuse one, and it passes 1 where electrons are turned back. One minus it is the specularity that gives a thick film the same resistivity under Fuchs' boundary condition on this crystal's own Fermi surface. That isn't the one that the free-electron formula would fit, nor the share that keeps its wavevector. The added resistivity times the thickness is for one such face on a film that is much thicker than the mean free path, and doesn't depend on that path. Both are means over the current's directions in the face, unless one is named. A point defect's cross-section is the rise in drift_lost over the flat bare face's, times the area for each defect. The atoms are frozen. Left out are roughness on scales beyond the cell, any conduction by surface states or by a covering layer itself, collisions while an electron lingers at the face, and a thin film's own quantised bands. This method missed its lab check. The main method differed from 14 measured rises in resistivity of thin single-crystal films, of 6 elemental metals, by a factor of 1.8 on average (all too low), with a guessed roughness or cover and the other face diffuse. In the one magnet it was over fourfold too low. It differed from 12 measured effects of covering or roughening a face by a factor of 2.0 on average, and on differences between one metal's covers did hardly better than predicting none. Nearly all of those measurements are from one laboratory. No compound has a firm check. Earlier calculations of scattering at faces missed too. For adsorbates in eight small cells, a cutoff of 570 eV, a thicker slab and a denser self-consistent mesh each moved drift_lost by at most 1.5%, four times the summed k-points by at most 3% (but one bare face's by 7%), and a deeper and finer relaxation by at most 6%. Cells 1.5 times as wide moved it by at most 3% for four rough faces and by +13% for an oxidised one, and raised four lone adsorbates' cross-sections by 0 to 23%. A smearing of 0.2 eV can itself change a face's reflections. Quantum wave packets, in tight-binding models fitted to DFT, were run on wide unrelaxed films 4 to 10 nm thick, with a lifetime of 15 fs. Their rise over the bulk's resistivity was the following multiple of this model's for the same finite film: 1.07 to 1.4 for rough Cu(111) and Cu(100), 1.4 to 1.6 for rough Rh(111), 1.6 to 2.4 for rough Mo(100), 0.8 to 0.9 for flat Cu(111), 1.2 to 1.3 for flat Rh(111), and 1.6 to 1.9 for flat Mo(100). On flat Cu(100) they gave a rise of 2 to 4%, where this model gives under 0.5%."], "members": [{"member": "flat and bare", "note": "In this cell the flat bare face is reconstructed, with its outermost atoms 0.30 Å rms off the crystal's period. It may differ in another cell or when warm.", "r²SCAN": 0.042, "PBEsol": 0.045, "LAK": 0.039}, {"member": "about 8 O atoms on each nm², laid at random and annealed", "note": "In this cell the flat bare face is reconstructed, with its outermost atoms 0.30 Å rms off the crystal's period. It may differ in another cell or when warm.", "r²SCAN": 0.544, "PBEsol": 0.57, "LAK": 0.538}], "agreement": {"margin": 0.02, "all methods": {"on_each_member's_sign": {"agree": 2, "disagree": 0}, "on_each_pair's_order": {"agree": 1, "disagree": 0}}, "PBEsol against r²SCAN": {"on_each_member's_sign": {"agree": 2, "disagree": 0}, "on_each_pair's_order": {"agree": 1, "disagree": 0}, "mean_difference": 0.0145, "mean_absolute_difference_as_percent_of_the_mean_size": 4.9, "mean_absolute_difference_in_changes_between_members_as_percent_of_their_mean_size": 4.6}, "LAK against r²SCAN": {"on_each_member's_sign": {"agree": 2, "disagree": 0}, "on_each_pair's_order": {"agree": 1, "disagree": 0}, "mean_difference": -0.0045, "mean_absolute_difference_as_percent_of_the_mean_size": 1.5, "mean_absolute_difference_in_changes_between_members_as_percent_of_their_mean_size": 0.6}}}]}